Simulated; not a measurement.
{"formula": "C3H4N8O4", "space_group": "P-1", "property": "relaxed structure and formation energy", "method": {"name": "r²SCAN+rVV10", "program": "dft", "known_error": "On molecular and organic crystals with hydrogen in our tests, none with a Hubbard U, it put 14 formation energies 0.1 eV per atom below their measured enthalpies, and made volumes 5% too small, on average. Its competing phases and elements may have used any of our builds. Put on one zero, their energies agreed within 0.13 meV per atom in nine of ten, but about one magnetic run in fifty ended in another state."}, "notes": ["The hull is built from a list of measured and predicted phases of these elements, in the same method. Most of those were relaxed by a learned potential and then loosely by DFT, which in a few left the potential's cell as it was.", "The formation energy leaves out zero-point energy, which matters with so much hydrogen, and in our tests those of compounds rich in N–H bonds lay 0.06 to 0.19 eV per atom below their measured enthalpies.", "The cohesive energy is relative to free atoms, and not to free molecules.", "An organic compound can lie far above the hull and still keep, since its bonds change only over high barriers.", "The groups are judged by their atoms' distances, and leave out bonds to metals.", "A label such as C1 counts that element's sites, in the structure's order.", "The formation energy is relative to graphite, H₂ molecules, O₂ molecules and N₂ molecules.", "Our list of phases has no other structure of this formula, so none was compared.", "In a crystal of molecules, the gap in r²SCAN+rVV10 was typically 35 to 45% narrower than by G₀W₀ in our tests."], "structure": {"cell": {"a": 7.348, "b": 7.366, "c": 8.674, "alpha": 92.48, "beta": 103.45, "gamma": 119.6}, "sites": [["C", "2i", 0.1619, 0.4343, 0.22], ["C", "2i", 0.2675, 0.8189, 0.203], ["C", "2i", 0.337, 0.6603, 0.2496], ["H", "2i", 0.0403, 0.3869, 0.7953], ["H", "2i", 0.0145, 0.8711, 0.1721], ["H", "2i", 0.3742, 0.1207, 0.1726], ["H", "2i", 0.4255, 0.9505, 0.8019], ["O", "2i", 0.3431, 0.3372, 0.7583], ["O", "2i", 0.3655, 0.0864, 0.5271], ["O", "2i", 0.3885, 0.6223, 0.5257], ["O", "2i", 0.4529, 0.6732, 0.0205], ["N", "2i", 0.0045, 0.8985, 0.8265], ["N", "2i", 0.0395, 0.6318, 0.7702], ["N", "2i", 0.0644, 0.7617, 0.1879], ["N", "2i", 0.1399, 0.8415, 0.7998], ["N", "2i", 0.1887, 0.2722, 0.186], ["N", "2i", 0.4156, 0.0079, 0.1896], ["N", "2i", 0.4684, 0.7403, 0.4371], ["N", "2i", 0.4975, 0.3297, 0.8364]], "relaxed_in": "r²SCAN+rVV10", "before_relaxation": {"source": "a measured one from the Crystallography Open Database", "space_group": "P-1", "cell": {"a": 7.338, "b": 7.421, "c": 8.976, "alpha": 92.33, "beta": 102.35, "gamma": 118.86}, "sites": [["C", "2i", 0.1613, 0.4388, 0.2215], ["C", "2i", 0.2678, 0.8237, 0.2083], ["C", "2i", 0.3369, 0.6627, 0.2509], ["H", "2i", 0.0202, 0.3537, 0.7924], ["H", "2i", 0.0273, 0.8591, 0.1792], ["H", "2i", 0.3785, 0.1023, 0.1759], ["H", "2i", 0.4568, 0.964, 0.7977], ["O", "2i", 0.352, 0.3456, 0.7632], ["O", "2i", 0.3751, 0.1002, 0.5378], ["O", "2i", 0.3753, 0.6223, 0.5133], ["O", "2i", 0.4575, 0.6855, 0.0315], ["N", "2i", 0.001, 0.8875, 0.8221], ["N", "2i", 0.0381, 0.6228, 0.7709], ["N", "2i", 0.0697, 0.7705, 0.1971], ["N", "2i", 0.1375, 0.8304, 0.7994], ["N", "2i", 0.1914, 0.2806, 0.19], ["N", "2i", 0.4129, 0.0081, 0.1939], ["N", "2i", 0.4604, 0.7339, 0.4283], ["N", "2i", 0.4998, 0.3276, 0.8353]]}}, "values": {"formation_energy_eV_per_atom": -0.04, "energy_above_hull_meV_per_atom": 565, "cohesive_energy_eV_per_atom": 4.37, "band_gap_eV": 3.16, "gap_is_direct": false, "least_direct_gap_eV": 3.18, "density_g_per_cm3": 1.84, "volume_Å3_per_atom": 10.26, "magnetic_order": "none", "covalent_groups_of_non_metals_per_formula_unit": {"C3H4N8O4": 1}, "dimensions_of_bonding": 0, "is_polar": false, "nearest_neighbours_Å": {"H–N": 1.02, "O–N": 1.21, "C–N": 1.31, "N–N": 1.32, "C–C": 1.48}, "neighbours": {"C1 and C2": "2 N at 1.31 to 1.34 Å (112 to 124° apart) and 1 C at 1.48 to 1.52 Å", "C3": "2 C at 1.48 and 1.52 Å and 2 N at 1.54 and 1.60 Å", "H1, H2 and H4": "1 N at 1.02 to 1.04 Å, facing 1 N at 1.77 to 1.84 Å (N–H···N 138 to 171°)", "H3": "1 N at 1.02 Å, facing 1 N at 2.16 Å (N–H···N 156°)", "O1, O2, O3 and O4": "1 N at 1.21 Å", "N1 and N4": "2 N at 1.32 to 1.33 Å (109 to 110° apart)", "N2 and N5": "1 N at 1.32 to 1.33 Å and 1 C at 1.34 Å (N–N–C 104 to 105°)", "N3 and N6": "2 H at 1.02 to 1.04 Å (118 to 120° apart) and 1 C at 1.31 Å", "N7 and N8": "2 O at 1.21 Å (128° apart) and 1 C at 1.54 to 1.60 Å"}, "lowest_mixture_of_other_formulas": [{"formula": "C3H3O3N3", "space_group": "C2/c", "share_of_atoms": 0.491, "formation_energy_eV_per_atom": -0.711, "structure_is_from": "the Materials Project"}, {"formula": "N2", "space_group": "P4_2/mnm", "share_of_atoms": 0.281, "formation_energy_eV_per_atom": -0.047, "structure_is_from": "the Materials Project"}, {"formula": "NH4HCO3", "space_group": "Pccn", "share_of_atoms": 0.175, "formation_energy_eV_per_atom": -0.965, "structure_is_from": "the Materials Project"}, {"formula": "CO2", "space_group": "Pa-3", "share_of_atoms": 0.053, "formation_energy_eV_per_atom": -1.384, "structure_is_from": "the Materials Project"}], "energy_above_that_mixture_meV_per_atom": 565}, "measured": ["Measured at an unlisted temperature: a = 7.338 Å, b = 7.421 Å, c = 8.976 Å, α = 92.33°, β = 102.35° and γ = 118.86° (Tang et al., Journal of the American Chemical Society, 2020; COD 4134617). The relaxed volume is 5.4% smaller. In the measured cell, the relaxed fractional coordinates put every atom but H within 0.14 Å of its measured place, and every H within 0.22 Å. A measured place of H is often rough, above all where it was found with X-rays, which hardly see H and put it too near the atom that it is bonded to.", "Measured: volume 10.85 Å³/atom (293 K, diffraction)."], "notes_on_the_results": {"notes": ["DFT reaches this structure both by itself and after a learned potential has taken the relaxation's first steps. No distortion of lower symmetry was looked for, except any that an order of spins or orbitals brings, so the crystal may be unstable against one.", "Its volume ends 5% smaller than in the measured structure from which it began. The calculation leaves out thermal and zero-point expansion.", "The strongest bonds, judged by their lengths, form separate C₃H₄O₄N₈ groups, and the shortest contact between those is H–N at 1.77 Å. Between atoms other than H it is N–N at 2.79 Å.", "The relaxed crystal is itself among the listed phases, and the Materials Project or the COD lists a sample in its space group.", "No moments survive from a start with parallel spins.", "The band gap is indirect, from the zone-boundary point k = (−0.5, 0.5, 0.5) to the zone-boundary point k = (0.5, 0, −0.5). The least direct gap lies at the zone-boundary point k = (0.5, 0, −0.5). Here k is in the reciprocal axes of the conventional cell."]}, "run_times": {"relaxation_and_ground_state": ["The learned potential PET-MAD, first guess at the structure, which DFT may not use (38 atoms): 19 s on 4 vCPUs (Intel Xeon).", "r²SCAN+rVV10 single point, 2 runs (38 atoms, 3×3×3 k-mesh, spin-polarised): 19 s each on 16 vCPUs (Intel Xeon).", "r²SCAN+rVV10 relaxation, 4 runs (38 atoms): from 12 s (18 k-points, 12 steps) to 34 s (3×3×3 k-mesh, 14 steps) on 16 vCPUs, summing to 90 s.", "r²SCAN+rVV10 single point with band energies, 2 runs (38 atoms, 3×3×3 k-mesh): 11 s (bands at 29 k-points) and 34 s (bands at 106 k-points) on 16 vCPUs (Intel Xeon).", "Together these used 47 vCPU-minutes."]}}